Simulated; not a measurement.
{"formula": "Nb4B3C2", "space_group": "Cmcm", "property": "Seebeck coefficient against doping and temperature", "of": {"carriers": "holes"}, "method": {"name": "Boltzmann equation at a constant relaxation time, on HSE06's bands with spin–orbit coupling, as our own script fitted them to its levels and r²SCAN's", "program": "The DFT code and BoltzTraP2 26.3.1", "known_error": "In our tests on five undoped semimetals at 300 K, it had the wrong sign in two, and missed the measured coefficients by 8 to 79 μV/K, while it gave another, Fe₂VAl, a false gap of about 1 eV. In later tests with the DFT code on ScAs and WSi₂, whose bands overlap by over 1 eV, it had the right signs, and missed their small coefficients by up to 7 μV/K. Our only test on a doped crystal whose bands overlap by over 0.1 eV in r²SCAN was Cu₃SbSe₄, which is really a semiconductor, and there it missed measured coefficients by up to 370 μV/K."}, "notes": ["Each mass is that of one parabolic band with as many holes and the same conductivity or Seebeck coefficient. Those are of the holes alone, and count the undoped crystal's own among them. The Seebeck mass is null where no such band was found.", "The values without an axis are for grains of all orientations side by side.", "While one sign of carrier conducts, the coefficient depends on how the relaxation time changes with energy, and not on its length. The second set of values has scattering in proportion to the density of states, which in doped crystals missed measurements by more, nearly always falling short, and sometimes had the wrong sign. Among undoped semimetals it had the measured sign in CoSi, NbP, NbAs, TaAs and ScAs, but on r²SCAN's bands not in Fe₂VAl.", "Doping only moves the Fermi level in the static crystal's bands, which is crude at 10²¹ per cm³. Phonon drag and polarons are left out, and whether the crystal can be so doped or so heated isn't calculated."], "caution": "Some of these results are doubtful; see the notes after them.", "values": {"seebeck_coefficient_microvolt_per_K": null}, "structure": {"cell": {"a": 3.24, "b": 37.634, "c": 3.141}, "sites": [["Nb", "4c", 0, 0.0358, 0.25], ["Nb", "4c", 0, 0.6618, 0.25], ["Nb", "4c", 0, 0.7807, 0.25], ["Nb", "4c", 0, 0.8946, 0.25], ["B", "4c", 0, 0.4398, 0.25], ["B", "4c", 0, 0.4882, 0.25], ["B", "4c", 0, 0.5856, 0.25], ["C", "4c", 0, 0.7201, 0.25], ["C", "4c", 0, 0.8382, 0.25]], "relaxed_in": "r²SCAN", "starting_structure": "a measured one from the Crystallography Open Database"}, "ground_state": {"method": "r²SCAN", "program": "dft", "energy_above_hull_meV_per_atom": 0, "magnetic_order": "none"}, "notes_on_the_results": {"notes": ["The interpolation misses further points by about 15 meV and puts a band edge 59 meV beyond every calculated level, which is more than our check allows. So the figures are only a guide, and aren't counted as this crystal's values.", "The bands are r²SCAN's, corrected by a fit to HSE06's own levels at 54 k-points. Near the edges the fit misses a point that is left out of it by about 8 meV, on average.", "The bands have an overlap of 2.75 eV, against an overlap of 2.34 eV in r²SCAN with spin–orbit coupling. A narrow gap or an overlap can change much with the method, and these results with it. HSE06 was made self-consistent on a thin k-mesh, which can widen a narrow gap by about 0.05 eV.", "Within 0.3 eV of their top, the valence bands have maxima at the zone-boundary point k = (0.5, 0.5, 0.5) (one valley). Here k is in the reciprocal axes of the conventional cell. Valleys with a barrier of under 15 meV between them count as one.", "BoltzTraP2 interpolated the bands from 823 k-points that symmetry leaves distinct, and misses further points in and around the overlap by about 15 meV.", "If the real crystal has a gap, even HSE06 may leave it too narrow or closed, since the structure was relaxed without one, which can move the bonds that set it.", "The undoped crystal's own electrons and holes change the coefficient by 10 μV/K or more up to 10²¹ per cm³ at 300 K, up to 10²¹ at 600 K and up to 10²¹ at 900 K, and the second set's often at heavier doping and lower temperature too. Those values, of which some even have their sign reversed, hang on the overlap, and on giving electrons and holes the same relaxation time.", "The undoped values hang on the overlap, and the coefficient above all on the assumption that electrons and holes have the same relaxation time.", "No doping that was calculated gives the coefficient the carriers' own sign, so they have no power factor."]}, "run_times": {"this_property": ["r²SCAN+SOC single point with band energies, 15 runs (18 atoms, 308 k-points): from 27 s (bands at 4 k-points) to 63 s (bands at 89 k-points) on 16 vCPUs (AMD EPYC), summing to 12 min.", "Gaussian-process model of a hybrid's correction to the bands, 4 runs: 2 s each on 4 vCPUs (Intel Xeon), summing to 8 s.", "HSE06+SOC single point with band energies, 4 runs (18 atoms, 30 k-points, light settings): from 8.3 min (bands at 9 k-points) to 12 min (bands at 12 k-points) on 16 vCPUs (AMD EPYC), summing to 40 min.", "BoltzTraP2, band interpolation and Boltzmann transport (18 atoms, 26 bands, 823 irreducible k-points): 26 s on 4 vCPUs (Intel Xeon).", "BoltzTraP2, band interpolation and search for valleys (18 atoms, 26 bands, 823 irreducible k-points): 19 s on 4 vCPUs (Intel Xeon).", "Together these used 14 vCPU-hours."]}}